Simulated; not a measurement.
{"property": "hyperfine couplings of a paramagnetic defect, as ESR and ENDOR would see them", "host": "wurtzite AlN", "formula": "AlN", "defect": "Hf on a site of Al next to an interstitial H", "symbol": "Hf_Al–H_i", "charge": -1, "spin_S": "1/2", "method": "Every coupling is calculated by DFT, and not measured, in the plane-wave PAW program VASP 6.6.1 (a patched build), with the tensors as in Szász, Hornos, Marsman and Gali (Phys. Rev. B 88, 075202). Each is under its method's name: the screened hybrid HSE06; DD-PBE0, an unscreened hybrid with a share of 1/ε∞ = 0.236 of exact exchange (with ε∞ from r²SCAN in our DFT code); the meta-GGA r²SCAN; or the GGA PBEsol. With less exact exchange a trapped carrier tends to spread further. The cell has 160 sites, on r²SCAN's lattice from our DFT code, with the Γ point alone, a cutoff of 400 eV and the PAW files Al_GW, H, Hf_sv and N. The starting structure and the spin came from an earlier search over sites, shapes and spins, in r²SCAN and HSE06 in our DFT code. HSE06 relaxed it at that spin, aiming at forces under 0.05 eV/Å. Each method was then made self-consistent at that one structure and spin, from HSE06's orbitals. To show the one k-point's error, which is probably smaller in the hybrids, PBEsol was also run on a 2×2×2 Monkhorst–Pack mesh. The contact term includes VASP's perturbative term for the core's polarisation at N, which VASP finds with a GGA's potential in every method. It leaves out the frozen core's polarisation at Al and Hf. No quadrupole coupling is given for Hf, as the field gradient there depends too much on the PAW file or on spin–orbit coupling. The calculation is scalar-relativistic, with no spin–orbit coupling, and so has no g shift and no orbital term. It has no vibrations either. Nuclear spins, moments and abundances are from EasySpin's table, after Stone (IAEA INDC(NDS)-0658 and 0650).", "lab_check": "Couplings of a host's own d metal, or of a guest like it, with spin in its d shell are hardly checked, and may be as poor as those of other transition metals. For transition-metal guests' own nuclei, the method missed its check against 28 measured couplings: HSE06's median error in a coupling's size was 39%, with 8 within 30%. DD-PBE0's was 39%, r²SCAN's 51% and PBEsol's 48%. Even the 16 d³ and d⁵ ions of V to Fe, which have little orbital moment, were all too small in size in HSE06, by 30 to 57%. The 5 d⁷ and d⁸ ions of Co, Ni and Cu, whose orbital term is left out, were all too large, by 15 to 216%. For nuclei other than transition-metal guests' own, the method passed its check against 73 measured couplings of 45 centres: HSE06's median error in a coupling's size was 7%, with 65 within 30%. DD-PBE0's was 7%, r²SCAN's 10% and PBEsol's 19%. HSE06's median error in 16 measured quadrupole couplings' sizes was 8%, and 58 of 71 centres had the point group of their source's model. Signs weren't checked, and many of the measured values were read from abstracts or from others' tables. Another 8 measured centres have no finished calculation.", "known_error": "In tests in HSE06 on a few centres, the largest coupling of the atom with the most spin changed by up to 7% in a cell twice as large (5 centres, in SiC, AlN, Si₃N₄ and HfO₂), by up to 3% with a higher cutoff and finer grids (9 centres), and by under 1% when relaxed further (10). In the first two of those tests, weaker couplings changed by up to 11% and 6%. All of those were at the Γ point. For five more centres in smaller cells of InGaZnO₄, In₂O₃ and ZnO, three of them at a mean-value point, the higher cutoff and finer grids changed none by over 4%. In narrower gaps the spin reaches further, and the errors are larger: for Se⁺ in Si, in PBEsol, 512 sites on a mesh changed the nearest Si's coupling by about 20%, and a weaker one by over a factor of two. Each PAW file was tested on a few small radicals or free ions, against all-electron X2C in PySCF in the same functional, with the coupling's operator by our own code. Each isotope below has VASP's error in a for the worst test with s-like spin, and for the worst with pure p or d spin, whose a comes from polarisation alone, where there was such a test. Those errors are percentages of the all-electron HSE06 value, and a positive one lies on the side away from zero. With p or d spin, much of r²SCAN's and PBEsol's difference from HSE06 in a is this error in the core's treatment, so b and the atoms' spins compare the functionals more fairly. The field gradients weren't tested in that way. Quadrupole couplings of B, Zn, Ga, Ge and In may be somewhat off. Searching 61 defects again, with three times the random moves, found a lower state at 7 of their 183 stable charges (4%).", "definitions": "Couplings are for H = S·A·I, with the state's whole spin S, and include the sign of the isotope's magnetic moment. The isotropic part a is the contact term. The axial part b is half of the dipolar principal value of largest size, so an axial tensor has a + 2b along its axis and a − b across it. At g = 2, 28.0 MHz splits a line by 1 mT. Vzz is the electric field gradient's principal value of largest size, and η is |Vxx − Vyy|/|Vzz|. In the methods other than HSE06, b and Vzz are from the principal values whose axes lie nearest to HSE06's. An atom's spin is the net spin, in electrons, of all the space that is nearer to it than to any other atom, so a vacancy's is shared among its neighbours. The parts by angular momentum are those within its PAW sphere, which misses much of a diffuse orbital and can take in some of a neighbour's. Places are in Å from the defect's middle. They and the axes are in the Cartesian frame of the primitive cell below. A small v is a vacancy.", "notes": ["Spin lies in the d shell of Hf. Except in high-spin d⁵ and octahedral d³, the missing orbital term can change its couplings by up to a factor of three, or even their sign.", "The quadrupole coupling of Al may be somewhat too small, through its PAW file."], "structure_in_HSE06": {"in_words": "One H lies between the sites, with 2 Al at 1.80 to 1.81 Å and 1 Hf at 1.86 Å. One Hf lies on a 4-fold site of Al, with 1 H at 1.86 Å and 4 N at 2.03 to 2.15 Å. Those two atoms are 1.86 Å apart.", "atoms_as_element_x_y_z_spin": ["H 0.73 0.49 0.31 0.00", "Hf -0.73 -0.49 -0.31 0.31", "Al 2.23 -0.33 -0.27 0.00", "Al 0.72 2.20 -0.26 0.00", "N 0.91 -1.43 -1.05 0.03", "N -0.85 -0.39 1.79 0.03", "N -2.58 -1.32 -0.99 0.05", "N -0.92 1.55 -0.98 0.03", "N 2.34 1.45 -0.95 0.00", "N 2.31 -0.41 1.67 0.00", "N 0.72 2.33 1.66 0.00", "Al 2.27 1.40 2.21 0.00", "Al 0.74 -1.30 2.26 0.01"]}, "spin_on_all_atoms_by_element": {"HSE06": {"Al": 0.37, "H": 0.0, "Hf": 0.31, "N": 0.32}, "DD-PBE0": {"Al": 0.37, "H": 0.0, "Hf": 0.31, "N": 0.32}, "r²SCAN": {"Al": 0.36, "H": 0.0, "Hf": 0.3, "N": 0.33}, "PBEsol": {"Al": 0.39, "H": 0.0, "Hf": 0.25, "N": 0.35}, "PBEsol on the mesh": {"Al": 0.37, "H": 0.01, "Hf": 0.29, "N": 0.33}}, "isotopes": {"¹⁷⁷Hf": {"I": "7/2", "γ/2π_MHz/T": 1.728, "Q_barn": 3.37, "natural_abundance_percent": 18.6, "tests_on_radicals": {"with pure d spin": "none", "with s-like spin": {"all_electron_a_in_HSE06_MHz": 511, "VASP's_error_percent": {"HSE06": 10, "r²SCAN": 10, "PBEsol": 12}}, "VASP's_error_in_b_in_HSE06_percent": -7}}, "¹H": {"I": "1/2", "γ/2π_MHz/T": 42.577, "natural_abundance_percent": 99.9885, "tests_on_radicals": {"with s-like spin": {"all_electron_a_in_HSE06_MHz": 1440, "VASP's_error_percent": {"HSE06": 0, "r²SCAN": 1, "PBEsol": 0}}}}, "²⁷Al": {"I": "5/2", "γ/2π_MHz/T": 11.103, "Q_barn": 0.1466, "natural_abundance_percent": 100.0, "tests_on_radicals": {"with s-like spin": {"all_electron_a_in_HSE06_MHz": 640, "VASP's_error_percent": {"HSE06": -1, "r²SCAN": -5, "PBEsol": 0}}, "with pure p spin": {"all_electron_a_in_HSE06_MHz": -118, "VASP's_error_percent": {"HSE06": 4, "r²SCAN": 11, "PBEsol": -4}}, "VASP's_error_in_b_in_HSE06_percent": 0}}, "¹⁴N": {"I": "1", "γ/2π_MHz/T": 3.078, "Q_barn": 0.02044, "natural_abundance_percent": 99.632, "tests_on_radicals": {"with s-like spin": {"all_electron_a_in_HSE06_MHz": 127, "VASP's_error_percent": {"HSE06": 2, "r²SCAN": 13, "PBEsol": 5}}, "with pure p spin": {"all_electron_a_in_HSE06_MHz": 26.2, "VASP's_error_percent": {"HSE06": 6, "r²SCAN": 67, "PBEsol": 22}}, "VASP's_error_in_b_in_HSE06_percent": 3}}}, "about_the_shells": "No symmetry was imposed on the runs. The approximate point group has those of the crystal's operations that keep the nearby atoms within 0.07 Å (0.2 Å in a flexible network, if its bonds match), and the main spins and their couplings within 15%, in HSE06 or on a mesh if one was run. Spins and tensors are averaged over it, since the supercell and its k-point often have less symmetry than the defect. Where they split like nuclei by more than that, the group found is too low. A shell is the nuclei of one element that lie about as far from the defect's middle and whose principal values match within about 5% of the largest, by symmetry or by chance. Its values are their mean, and its place, neighbours and axis are those of one of them. Only the defect's own atoms, those with the most spin and the most strongly coupled are given, and none that lies nearly as close to the defect's image in the next cell. The values are for one frozen structure, whose spin can be gathered on fewer atoms than ESR finds. A real centre that hops or tunnels between like distortions shows their average, and one on another of the host's sites may differ.", "approximate_point_group": "C1", "shells": [{"nucleus": "¹⁷⁷Hf", "count": 1, "role": "the defect's own and the one with the most spin in HSE06", "place_Å": "-0.73 -0.49 -0.31", "neighbours": "1 H at 1.86 Å and 4 N at 2.03 to 2.15 Å", "spin_on_each_atom": {"HSE06": 0.314, "DD-PBE0": 0.312, "r²SCAN": 0.303, "PBEsol": 0.254, "PBEsol on the mesh": 0.293}, "spin_in_its_sphere_in_HSE06": {"s": 0.004, "p": 0.014, "d": 0.183}, "isotropic_a_MHz": {"HSE06": 112, "DD-PBE0": 112, "r²SCAN": 117, "PBEsol": 107, "PBEsol on the mesh": 95.9}, "axial_b_MHz": {"HSE06": 23.8, "DD-PBE0": 24.0, "r²SCAN": 22.9, "PBEsol": 20.2, "PBEsol on the mesh": 23.1}, "principal_values_in_HSE06_MHz": [160, 89.8, 86.4], "axis_of_b_in_HSE06": "-0.07 0.96 -0.28"}, {"nucleus": "¹H", "count": 1, "role": "the defect's own", "place_Å": "0.73 0.49 0.31", "from_the_nearest_atom_with_the_most_spin_Å": 1.86, "neighbours": "2 Al at 1.80 to 1.81 Å and 1 Hf at 1.86 Å", "spin_on_each_atom": {"HSE06": 0.004, "DD-PBE0": 0.004, "r²SCAN": 0.003, "PBEsol": 0.004, "PBEsol on the mesh": 0.005}, "spin_in_its_sphere_in_HSE06": {"s": -0.001}, "isotropic_a_MHz": {"HSE06": -2.95, "DD-PBE0": -2.87, "r²SCAN": -2.49, "PBEsol": -2.06, "PBEsol on the mesh": -2.9}, "axial_b_MHz": {"HSE06": 2.79, "DD-PBE0": 2.77, "r²SCAN": 2.66, "PBEsol": 2.27, "PBEsol on the mesh": 2.61}, "principal_values_in_HSE06_MHz": [-6.49, -4.98, 2.63], "axis_of_b_in_HSE06": "0.71 0.65 0.27"}, {"nucleus": "²⁷Al", "count": 1, "caution": "Some of these results are doubtful; see the notes after them.", "place_Å": "2.28 -3.99 2.19", "from_the_nearest_atom_with_the_most_spin_Å": 5.25, "neighbours": "4 N at 1.87 to 1.90 Å", "spin_on_each_atom": {"HSE06": 0.009, "DD-PBE0": 0.009, "r²SCAN": 0.009, "PBEsol": 0.011, "PBEsol on the mesh": 0.009}, "spin_in_its_sphere_in_HSE06": {"s": 0.003, "p": 0.003}, "isotropic_a_MHz": {"HSE06": 31.8, "DD-PBE0": 32.1, "r²SCAN": 34.3, "PBEsol": 40.8, "PBEsol on the mesh": 25.9}, "axial_b_MHz": {"HSE06": 1.19, "DD-PBE0": 1.2, "r²SCAN": 1.24, "PBEsol": 0.98, "PBEsol on the mesh": 1.17}, "principal_values_in_HSE06_MHz": [34.2, 30.6, 30.6], "axis_of_b_in_HSE06": "0.89 -0.46 -0.01", "quadrupole_coupling_eQVzz/h_MHz": {"HSE06": 2.29, "DD-PBE0": 2.29, "r²SCAN": 2.23, "PBEsol": 2.09, "PBEsol on the mesh": 2.15}, "η_in_HSE06": 0.78, "notes_on_the_results": {"caution": ["Between the one k-point and the mesh, PBEsol differs by over a third in this shell's largest hyperfine coupling, so every method is rough there."]}}, {"nucleus": "²⁷Al", "count": 1, "place_Å": "-3.96 -3.99 2.19", "from_the_nearest_atom_with_the_most_spin_Å": 5.38, "neighbours": "4 N at 1.87 to 1.90 Å", "spin_on_each_atom": {"HSE06": 0.009, "DD-PBE0": 0.009, "r²SCAN": 0.009, "PBEsol": 0.01, "PBEsol on the mesh": 0.009}, "spin_in_its_sphere_in_HSE06": {"s": 0.003, "p": 0.003, "d": 0.001}, "isotropic_a_MHz": {"PBEsol": 39.8, "PBEsol on the mesh": 29.4}, "axial_b_MHz": {"HSE06": 1.24, "DD-PBE0": 1.25, "r²SCAN": 1.28, "PBEsol": 1.02, "PBEsol on the mesh": 1.26}, "principal_values_in_HSE06_MHz": [33.8, 30.1, 30.0], "axis_of_b_in_HSE06": "0.88 0.46 -0.06", "quadrupole_coupling_eQVzz/h_MHz": {"HSE06": 2.51, "DD-PBE0": 2.52, "r²SCAN": 2.45, "PBEsol": 2.32, "PBEsol on the mesh": 2.4}, "η_in_HSE06": 0.83}, {"nucleus": "¹⁴N", "count": 1, "place_Å": "-0.85 -4.05 -0.93", "from_the_nearest_atom_with_the_most_spin_Å": 3.62, "neighbours": "4 Al at 1.86 to 1.91 Å", "spin_on_each_atom": {"HSE06": 0.05, "DD-PBE0": 0.05, "r²SCAN": 0.052, "PBEsol": 0.046, "PBEsol on the mesh": 0.047}, "spin_in_its_sphere_in_HSE06": {"s": 0.008, "p": 0.021}, "isotropic_a_MHz": {"HSE06": 26.2, "DD-PBE0": 26.4, "r²SCAN": 29.0, "PBEsol": 28.9, "PBEsol on the mesh": 23.6}, "core's_part_of_a_in_HSE06_MHz": -1.19, "axial_b_MHz": {"HSE06": 1.77, "DD-PBE0": 1.78, "r²SCAN": 1.89, "PBEsol": 1.44, "PBEsol on the mesh": 1.62}, "principal_values_in_HSE06_MHz": [29.8, 24.5, 24.4], "axis_of_b_in_HSE06": "0.01 0.89 0.45", "quadrupole_coupling_eQVzz/h_MHz": {"HSE06": -0.22, "DD-PBE0": -0.22, "r²SCAN": -0.2, "PBEsol": -0.15, "PBEsol on the mesh": -0.2}, "η_in_HSE06": 0.61}, {"nucleus": "²⁷Al", "count": 1, "place_Å": "-0.83 1.43 2.25", "from_the_nearest_atom_with_the_most_spin_Å": 3.2, "neighbours": "4 N at 1.88 to 1.90 Å", "spin_on_each_atom": {"HSE06": 0.007, "DD-PBE0": 0.007, "r²SCAN": 0.007, "PBEsol": 0.008, "PBEsol on the mesh": 0.008}, "spin_in_its_sphere_in_HSE06": {"s": 0.003, "p": 0.002, "d": 0.001}, "isotropic_a_MHz": {"PBEsol": 34.8, "PBEsol on the mesh": 27.4}, "axial_b_MHz": {"HSE06": 1.15, "DD-PBE0": 1.16, "r²SCAN": 1.15, "PBEsol": 0.94, "PBEsol on the mesh": 1.17}, "principal_values_in_HSE06_MHz": [29.0, 25.6, 25.5], "axis_of_b_in_HSE06": "-0.06 0.99 0.14", "quadrupole_coupling_eQVzz/h_MHz": {"HSE06": 1.95, "DD-PBE0": 1.95, "r²SCAN": 1.88, "PBEsol": 1.88, "PBEsol on the mesh": 1.92}, "η_in_HSE06": 0.98}, {"nucleus": "²⁷Al", "count": 1, "place_Å": "0.66 -3.11 -0.28", "from_the_nearest_atom_with_the_most_spin_Å": 2.97, "neighbours": "4 N at 1.87 to 1.92 Å", "spin_on_each_atom": {"HSE06": 0.119, "DD-PBE0": 0.12, "r²SCAN": 0.117, "PBEsol": 0.103, "PBEsol on the mesh": 0.112}, "spin_in_its_sphere_in_HSE06": {"s": 0.002, "p": 0.014, "d": 0.013}, "isotropic_a_MHz": {"HSE06": 11.0, "DD-PBE0": 11.8, "r²SCAN": 12.8, "PBEsol": 23.8, "PBEsol on the mesh": 23.5}, "axial_b_MHz": {"HSE06": 7.93, "DD-PBE0": 7.96, "r²SCAN": 7.91, "PBEsol": 6.91, "PBEsol on the mesh": 7.89}, "principal_values_in_HSE06_MHz": [26.9, 3.14, 3.09], "axis_of_b_in_HSE06": "0.75 -0.60 -0.28", "quadrupole_coupling_eQVzz/h_MHz": {"HSE06": -1.96, "DD-PBE0": -1.96, "r²SCAN": -1.85, "PBEsol": -1.94, "PBEsol on the mesh": -1.7}, "η_in_HSE06": 0.65}, {"nucleus": "²⁷Al", "count": 1, "place_Å": "-2.32 -3.04 -0.27", "from_the_nearest_atom_with_the_most_spin_Å": 3.01, "neighbours": "4 N at 1.88 to 1.95 Å", "spin_on_each_atom": {"HSE06": 0.14, "DD-PBE0": 0.14, "r²SCAN": 0.137, "PBEsol": 0.12, "PBEsol on the mesh": 0.132}, "spin_in_its_sphere_in_HSE06": {"s": 0.001, "p": 0.017, "d": 0.016}, "isotropic_a_MHz": {"HSE06": 1.61, "DD-PBE0": 2.43, "r²SCAN": 5.21, "PBEsol": 13.3, "PBEsol on the mesh": 11.0}, "axial_b_MHz": {"HSE06": 9.08, "DD-PBE0": 9.1, "r²SCAN": 8.98, "PBEsol": 7.86, "PBEsol on the mesh": 8.89}, "principal_values_in_HSE06_MHz": [19.8, -7.54, -7.38], "axis_of_b_in_HSE06": "0.82 0.47 0.33", "quadrupole_coupling_eQVzz/h_MHz": {"HSE06": -2.64, "DD-PBE0": -2.63, "r²SCAN": -2.44, "PBEsol": -2.54, "PBEsol on the mesh": -2.44}, "η_in_HSE06": 0.25}], "agreement_between_methods": {"about": "Each is against HSE06. The overlap is 1 − Σ|s − s′|/Σ(|s| + |s′|) over all atoms, and is 1 where their spins are the same. The counts and the mean are over the shells above that have a principal value of 5 MHz or more in HSE06, and the mean is of the changes' sizes, in the principal value whose axis lies nearest to that of HSE06's largest. DD-PBE0 has nearly HSE06's share of exact exchange in this host, so their agreement is little test.", "DD-PBE0": {"overlap_of_the_atoms'_spins": 1.0, "shells_with_the_same_sign_of_a": "8 of 8", "same_strongest_shell": true, "mean_change_in_the_largest_principal_value_percent": 1}, "r²SCAN": {"overlap_of_the_atoms'_spins": 0.98, "shells_with_the_same_sign_of_a": "8 of 8", "same_strongest_shell": true, "mean_change_in_the_largest_principal_value_percent": 8}, "PBEsol": {"overlap_of_the_atoms'_spins": 0.88, "shells_with_the_same_sign_of_a": "8 of 8", "same_strongest_shell": true, "mean_change_in_the_largest_principal_value_percent": 25}}, "host_crystal": {"space_group": "P6_3mc", "primitive_cell_Å": ["3.1071 0.0000 0.0000", "-1.5536 2.6908 0.0000", "0.0000 0.0000 4.9789"], "supercell_matrix": [[-4, 0, 0], [1, -2, 2], [2, 5, 0]], "nearest_image_Å": 12.4}, "run_times": ["a rough start in PBEsol or PBEsol+U, an HSE06 relaxation, and the couplings in HSE06 and then in the three other methods, and in PBEsol on a mesh, in VASP (161 atoms): 2,781 s on 16 vCPUs (Intel Xeon)."]}